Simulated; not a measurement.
{"formula": "SrHf3N4", "space_group": "P6_3/mmc", "property": "relaxed structure and formation energy", "method": {"name": "r²SCAN", "program": "dft", "known_error": "On compounds other than oxides and halides in our tests, it missed measured formation enthalpies by 0.06 eV per atom and volumes by 1.6% on average. Its competing phases and elements may have used any of our builds. Put on one zero, their energies agreed within 0.13 meV per atom in nine of ten, but about one magnetic run in fifty ended in another state."}, "notes": ["A learned potential took the relaxation's first steps, and DFT finished it. No distortion of lower symmetry was looked for, except any that an order of spins or orbitals brings, so the crystal may be unstable against one.", "The values with spin–orbit coupling rest on a further run, with no atom moved. All the others leave it out.", "The hull is built from a list of measured and predicted phases of these elements, in the same method. Most of those were relaxed by a learned potential and then loosely by DFT, which in a few left the potential's cell as it was.", "In our tests the cohesive energies of 22 transition metals missed by 0.4 eV per atom on average, and a compound carries its elements' errors in proportion.", "The states at the Fermi level are averaged over about 0.1 eV.", "A label such as Hf1 counts that element's sites, in the structure's order.", "The formation energy is relative to fcc Sr (ferromagnetic in r²SCAN, unlike the real metal; the moments lower that metal by about 8 meV per Sr atom), hcp Hf and N₂ molecules.", "Our list of phases has no other structure of this formula, so none was compared."], "values": {"formation_energy_eV_per_atom": -1.757, "energy_above_hull_meV_per_atom": 14, "cohesive_energy_eV_per_atom": 6.76, "band_gap_eV": 0.0, "states_at_fermi_level_per_eV_per_atom": 0.2, "unenhanced_sommerfeld_coefficient_mJ_per_K2_per_mol_of_atoms": 0.47, "density_g_per_cm3": 11.02, "volume_Å3_per_atom": 12.79, "magnetic_order": "none", "formation_energy_with_spin_orbit_eV_per_atom": -1.753, "band_gap_with_spin_orbit_eV": 0.0, "states_at_fermi_level_with_spin_orbit_per_eV_per_atom": 0.2, "dimensions_of_bonding": 3, "is_polar": false, "nearest_neighbours_Å": {"Hf–N": 2.2, "Sr–N": 2.61}, "neighbours": {"Sr": "6 N at 2.61 Å [SrN₆ trigonal prism]", "Hf1": "6 N at 2.28 Å and 12 Hf (6 at 3.23 and 6 at 3.26 Å) [HfN₆ octahedron]", "Hf2": "6 N (3 at 2.20 and 3 at 2.30 Å) and 9 Hf (3 at 3.23 and 6 at 3.26 Å) [HfN₆ octahedron, angles 87 to 96°]", "N1": "3 Hf at 2.20 Å and 3 Sr at 2.61 Å", "N2": "6 Hf (3 at 2.28 and 3 at 2.30 Å)"}, "shortest_distances_of_other_pairs_Å": {"Sr–Sr": 3.26, "Sr–Hf": 3.49}, "lowest_mixture_of_other_formulas": [{"formula": "SrHf2N3", "space_group": "P-3m1", "share_of_atoms": 0.75, "formation_energy_eV_per_atom": -1.723, "structure_is_from": "our own calculations"}, {"formula": "HfN", "space_group": "P6_3/mmc", "share_of_atoms": 0.25, "formation_energy_eV_per_atom": -1.918, "structure_is_from": "OQMD"}], "energy_above_that_mixture_meV_per_atom": 14}, "structure": {"cell": {"a": 3.255, "c": 22.298}, "sites": [["Sr", "2c", "1/3", "2/3", 0.25], ["Hf", "2a", 0, 0, 0], ["Hf", "4f", "1/3", "2/3", 0.6179], ["N", "4e", 0, 0, 0.1689], ["N", "4f", "1/3", "2/3", 0.0582]], "relaxed_in": "r²SCAN", "before_relaxation": {"source": "a calculated one from the Alexandria database", "space_group": "P6_3/mmc", "cell": {"a": 3.268, "c": 22.364}, "sites": [["Sr", "2c", "1/3", "2/3", 0.25], ["Hf", "2a", 0, 0, 0], ["Hf", "4f", "1/3", "2/3", 0.618], ["N", "4e", 0, 0, 0.1685], ["N", "4f", "1/3", "2/3", 0.0579]]}}, "notes_on_the_results": {"notes": ["Through its 6 N, Sr shares edges with 6 Sr and 6 Hf, and corners with 6 Hf. Through its 6 N, Hf1 shares edges with 12 Hf, and corners with 6 Hf (Hf–N–Hf 179°). Through its 6 N, Hf2 shares edges with 3 Sr and 9 Hf, and corners with 3 Sr and 3 Hf (Hf–N–Hf 179°).", "The HfN in the mixture lies 39 meV per atom below a measured form, which is in space group Fm-3m (COD 1539063).", "The relaxed crystal is itself among the listed phases, one from Alexandria.", "No lower state came from starting with parallel spins.", "Its electrons could fill whole bands, but these overlap the next by at least 1.96 eV."]}, "run_times": {"relaxation_and_ground_state": ["The learned potential PET-MAD, first guess at the structure, which DFT may not use (16 atoms): 12 s on 4 vCPUs (Intel Xeon).", "r²SCAN single point, 5 runs (16 atoms): from 7 s (242 k-points, light settings) to 60 s (242 k-points, spin-polarised, light settings) on 4 vCPUs, summing to 2.1 min.", "r²SCAN relaxation (16 atoms, 288 k-points, 5 steps): 28 s on 4 vCPUs (AMD EPYC 9R45).", "r²SCAN relaxation (16 atoms, 675 k-points, 5 steps): 10 s on 16 vCPUs (AMD EPYC).", "r²SCAN single point with band energies (16 atoms, 288 k-points, bands at 106 k-points): 32 s on 4 vCPUs (AMD EPYC 9R45).", "r²SCAN single point with density of states (16 atoms, 162 k-points, 1,296-point k-mesh for the density of states): 25 s on 4 vCPUs (AMD EPYC 9R14).", "r²SCAN+SOC single point with density of states (16 atoms, 162 k-points, 1,296-point k-mesh for the density of states): 44 s on 16 vCPUs (Intel Xeon).", "Together these used 29 vCPU-minutes."]}}